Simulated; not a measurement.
{"material": "amorphous Hf₀.₉La₀.₁O₁.₆₇N₀.₁₉ on GaN", "family": "amorphous insulators on GaN and silicon carbide", "design": {"channel": "GaN", "host": "Hf", "guest": "La", "share": 0.1, "nitrogen": 0.1}, "what": "one periodic stack of amorphous Hf₀.₉La₀.₁O₁.₆₇N₀.₁₉ and GaN(0001), with two interfaces", "formula": "Ga120Hf33La4H18N128O69", "method": "Quenched from the melt with the learned potential PET-MAD, and partly relaxed in r²SCAN with the channel's inner planes held. The barriers use this stack's line-up, HSE06 edges for the channel, and dielectric-dependent PBE0 edges for the vibrating glass. The channel is two mirrored halves, whose backs are capped with hydrogen and face each other across a gap.", "check_against_measurements": {"summary": "Barriers for holes were compared with 18 photoemission values from three groups, mostly of simple oxides on GaN. A change of insulator within one group's values was 0.63 eV off, against 1.03 eV for predicting no change, but among the metal oxides alone it was hardly better than predicting no change. Barriers for electrons failed the same check (1.6 eV off, no better than no change), and oxynitrides, the interface's own dipole and the other properties are unchecked.", "properties": {"barrier for holes": {"bar": "missed, with an error in a change of 0.63 eV, where 0.5 was allowed and predicting no change gives 1.03", "least_change_taken_as_resolved": "0.65 eV"}}, "failed": {"barrier for electrons": "an error in a change of 1.63 eV, against a bar of 0.50 and 1.60 for predicting no change"}}, "known_limit": "Against 12 measured cases on GaN and SiC, ten of this method's conduction edges were within about 0.8 eV, as often high as low. MgO's was about 3 eV too low, and that of an oxide of Al and Ti 1.5 eV too high. So a change in the barrier for electrons between insulators was no better than predicting none.", "caveats": ["By our own rule, a cell is partly crystallised if its cations' strongest Bragg peak is over half a perfect crystal's. Glassy ones have 0.15 to 0.4 of it, and some lie between.", "The hybrid's gaps of these glasses can miss those of real films by about 2 eV either way. Silica's is 9.9 eV against a measured 8.9 (Afanas'ev and Stesmans, 2000), and MgO's barriers on GaN are 2.3 eV for holes and 0.1 for electrons, against a measured 1.2 and 2.8 (Supardan and colleagues, 2019)."], "against_photoemission": "This very pair wasn't compared. In the check's HfO₂ on GaN, the barrier for holes is 0.31 eV above the median of 2 series of measurements (whose values span 1.3 eV). Nitrogen moves the valence edge, and this design may miss by another amount.", "quench_ps": 13.8, "partly_crystallised": false, "strongest_bragg_peak_of_the_cations": 0.327, "barriers_ev": {"electrons": 1.498, "holes": 0.453}, "r2scan_gap_at_one_k_point_ev": 2.261, "largest_force_left_ev_angstrom": 0.088, "structure_from_learned_potential": {"lattice_angstrom": [[9.567, 5.524, 0.0], [-9.567, 5.524, 0.0], [0.0, 0.0, 44.835]], "sites_fractional": [["Ga", 0.0051, 0.5025, 0.6232], ["Ga", 0.1697, 0.8336, 0.6266], ["Ga", 0.0026, 0.003, 0.6273], ["Ga", 0.1688, 0.3348, 0.6262], ["Ga", 0.3342, 0.6665, 0.6244], ["Ga", 0.3373, 0.1715, 0.6258], ["Ga", 0.5021, 0.5038, 0.6241], ["Ga", 0.6646, 0.8352, 0.628], ["Ga", 0.5025, 0.0044, 0.6266], ["Ga", 0.6674, 0.337, 0.6232], ["Ga", 0.8353, 0.6686, 0.6279], ["Ga", 0.8369, 0.1685, 0.6238], ["N", 0.1702, 0.6703, 0.6106], ["N", 0.3345, 0.0025, 0.6125], ["N", 0.1683, 0.1668, 0.6121], ["N", 0.334, 0.4998, 0.6109], ["N", 0.5007, 0.8358, 0.6118], ["N", 0.5004, 0.3366, 0.6105], ["N", 0.6699, 0.6711, 0.6123], ["N", 0.834, 0.9979, 0.6119], ["N", 0.6695, 0.1704, 0.611], ["N", 0.8371, 0.5049, 0.6114], ["N", 0.003, 0.8353, 0.6131], ["N", 0.0033, 0.3351, 0.6106], ["Ga", 0.1675, 0.6678, 0.5673], ["Ga", 0.3335, 0.0002, 0.5684], ["Ga", 0.1665, 0.1663, 0.5683], ["Ga", 0.333, 0.4996, 0.5675], ["Ga", 0.5008, 0.834, 0.5682], ["Ga", 0.4994, 0.3335, 0.5672], ["Ga", 0.6678, 0.6679, 0.5684], ["Ga", 0.8333, 0.9987, 0.5682], ["Ga", 0.6668, 0.1667, 0.5676], ["Ga", 0.8339, 0.5014, 0.5677], ["Ga", 0.0003, 0.8335, 0.5688], ["Ga", 0.0007, 0.3333, 0.5673], ["N", 0.0, 0.5, 0.5536], ["N", 0.1667, 0.8333, 0.5536], ["N", 0.0, 0.0, 0.5536], ["N", 0.1667, 0.3333, 0.5536], ["N", 0.3333, 0.6667, 0.5536], ["N", 0.3333, 0.1667, 0.5536], ["N", 0.5, 0.5, 0.5536], ["N", 0.6667, 0.8333, 0.5536], ["N", 0.5, 0.0, 0.5536], ["N", 0.6667, 0.3333, 0.5536], ["N", 0.8333, 0.6667, 0.5536], ["N", 0.8333, 0.1667, 0.5536], ["Ga", 0.0, 0.5, 0.5099], ["Ga", 0.1667, 0.8333, 0.5099], ["Ga", 0.0, 0.0, 0.5099], ["Ga", 0.1667, 0.3333, 0.5099], ["Ga", 0.3333, 0.6667, 0.5099], ["Ga", 0.3333, 0.1667, 0.5099], ["Ga", 0.5, 0.5, 0.5099], ["Ga", 0.6667, 0.8333, 0.5099], ["Ga", 0.5, 0.0, 0.5099], ["Ga", 0.6667, 0.3333, 0.5099], ["Ga", 0.8333, 0.6667, 0.5099], ["Ga", 0.8333, 0.1667, 0.5099], ["N", 0.1667, 0.6667, 0.4957], ["N", 0.3333, 1.0, 0.4957], ["N", 0.1667, 0.1667, 0.4957], ["N", 0.3333, 0.5, 0.4957], ["N", 0.5, 0.8333, 0.4957], ["N", 0.5, 0.3333, 0.4957], ["N", 0.6667, 0.6667, 0.4957], ["N", 0.8333, 1.0, 0.4957], ["N", 0.6667, 0.1667, 0.4957], ["N", 0.8333, 0.5, 0.4957], ["N", 0.0, 0.8333, 0.4957], ["N", 1.0, 0.3333, 0.4957], ["Ga", 0.1667, 0.6667, 0.452], ["Ga", 0.3333, 1.0, 0.452], ["Ga", 0.1667, 0.1667, 0.452], ["Ga", 0.3333, 0.5, 0.452], ["Ga", 0.5, 0.8333, 0.452], ["Ga", 0.5, 0.3333, 0.452], ["Ga", 0.6667, 0.6667, 0.452], ["Ga", 0.8333, 1.0, 0.452], ["Ga", 0.6667, 0.1667, 0.452], ["Ga", 0.8333, 0.5, 0.452], ["Ga", 0.0, 0.8333, 0.452], ["Ga", 1.0, 0.3333, 0.452], ["N", 0.0, 0.5, 0.4377], ["N", 0.1667, 0.8333, 0.4377], ["N", 0.0, 0.0, 0.4377], ["N", 0.1667, 0.3333, 0.4377], ["N", 0.3333, 0.6667, 0.4377], ["N", 0.3333, 0.1667, 0.4377], ["N", 0.5, 0.5, 0.4377], ["N", 0.6667, 0.8333, 0.4377], ["N", 0.5, 0.0, 0.4377], ["N", 0.6667, 0.3333, 0.4377], ["N", 0.8333, 0.6667, 0.4377], ["N", 0.8333, 0.1667, 0.4377], ["Ga", 0.0, 0.5, 0.3941], ["Ga", 0.1667, 0.8333, 0.3941], ["Ga", 0.0, 0.0, 0.3941], ["Ga", 0.1667, 0.3333, 0.3941], ["Ga", 0.3333, 0.6667, 0.3941], ["Ga", 0.3333, 0.1667, 0.3941], ["Ga", 0.5, 0.5, 0.3941], ["Ga", 0.6667, 0.8333, 0.3941], ["Ga", 0.5, 0.0, 0.3941], ["Ga", 0.6667, 0.3333, 0.3941], ["Ga", 0.8333, 0.6667, 0.3941], ["Ga", 0.8333, 0.1667, 0.3941], ["N", 0.1667, 0.6667, 0.3798], ["N", 0.3333, 1.0, 0.3798], ["N", 0.1667, 0.1667, 0.3798], ["N", 0.3333, 0.5, 0.3798], ["N", 0.5, 0.8333, 0.3798], ["N", 0.5, 0.3333, 0.3798], ["N", 0.6667, 0.6667, 0.3798], ["N", 0.8333, 1.0, 0.3798], ["N", 0.6667, 0.1667, 0.3798], ["N", 0.8333, 0.5, 0.3798], ["N", 0.0, 0.8333, 0.3798], ["N", 1.0, 0.3333, 0.3798], ["H", 0.3333, 1.0, 0.3571], ["H", 0.1667, 0.1667, 0.3571], ["H", 0.3333, 0.5, 0.3571], ["H", 0.5, 0.8333, 0.3571], ["H", 0.6667, 0.6667, 0.3571], ["H", 0.6667, 0.1667, 0.3571], ["H", 0.8333, 0.5, 0.3571], ["H", 0.0, 0.8333, 0.3571], ["H", 1.0, 0.3333, 0.3571], ["Ga", 0.0025, 0.5018, 0.9987], ["Ga", 0.1767, 0.836, 0.0027], ["Ga", 0.0018, 0.0023, 0.0012], ["Ga", 0.167, 0.3338, 0.9996], ["Ga", 0.3333, 0.6633, 0.0025], ["Ga", 0.3335, 0.169, 0.0004], ["Ga", 0.503, 0.5052, 0.9982], ["Ga", 0.668, 0.8304, 0.0002], ["Ga", 0.505, 0.0024, 0.0011], ["Ga", 0.6661, 0.3301, 0.9996], ["Ga", 0.8373, 0.6689, 0.002], ["Ga", 0.8326, 0.1683, 0.9991], ["N", 0.1665, 0.6636, 0.0155], ["N", 0.3395, 0.0056, 0.0148], ["N", 0.1689, 0.1702, 0.015], ["N", 0.3349, 0.4976, 0.0147], ["N", 0.5017, 0.8326, 0.0143], ["N", 0.5022, 0.337, 0.0135], ["N", 0.6694, 0.6664, 0.0147], ["N", 0.8311, 0.0003, 0.0146], ["N", 0.6684, 0.1678, 0.0151], ["N", 0.8341, 0.4983, 0.0133], ["N", 0.0064, 0.8353, 0.0146], ["N", 0.0006, 0.3348, 0.0135], ["Ga", 0.1659, 0.6652, 0.0586], ["Ga", 0.3347, 0.0015, 0.0584], ["Ga", 0.1673, 0.1675, 0.0581], ["Ga", 0.3336, 0.4988, 0.058], ["Ga", 0.5008, 0.8334, 0.0581], ["Ga", 0.5005, 0.3344, 0.0573], ["Ga", 0.6664, 0.6665, 0.0581], ["Ga", 0.8327, 0.0003, 0.0578], ["Ga", 0.6673, 0.1672, 0.0582], ["Ga", 0.8335, 0.4991, 0.0576], ["Ga", 0.0009, 0.8341, 0.0583], ["Ga", 0.0001, 0.3333, 0.0574], ["N", 0.0, 0.5, 0.0722], ["N", 0.1667, 0.8333, 0.0722], ["N", 0.0, 0.0, 0.0722], ["N", 0.1667, 0.3333, 0.0722], ["N", 0.3333, 0.6667, 0.0722], ["N", 0.3333, 0.1667, 0.0722], ["N", 0.5, 0.5, 0.0722], ["N", 0.6667, 0.8333, 0.0722], ["N", 0.5, 0.0, 0.0722], ["N", 0.6667, 0.3333, 0.0722], ["N", 0.8333, 0.6667, 0.0722], ["N", 0.8333, 0.1667, 0.0722], ["Ga", 0.0, 0.5, 0.1159], ["Ga", 0.1667, 0.8333, 0.1159], ["Ga", 0.0, 0.0, 0.1159], ["Ga", 0.1667, 0.3333, 0.1159], ["Ga", 0.3333, 0.6667, 0.1159], ["Ga", 0.3333, 0.1667, 0.1159], ["Ga", 0.5, 0.5, 0.1159], ["Ga", 0.6667, 0.8333, 0.1159], ["Ga", 0.5, 0.0, 0.1159], ["Ga", 0.6667, 0.3333, 0.1159], ["Ga", 0.8333, 0.6667, 0.1159], ["Ga", 0.8333, 0.1667, 0.1159], ["N", 0.1667, 0.6667, 0.1301], ["N", 0.3333, 1.0, 0.1301], ["N", 0.1667, 0.1667, 0.1301], ["N", 0.3333, 0.5, 0.1301], ["N", 0.5, 0.8333, 0.1301], ["N", 0.5, 0.3333, 0.1301], ["N", 0.6667, 0.6667, 0.1301], ["N", 0.8333, 1.0, 0.1301], ["N", 0.6667, 0.1667, 0.1301], ["N", 0.8333, 0.5, 0.1301], ["N", 0.0, 0.8333, 0.1301], ["N", 1.0, 0.3333, 0.1301], ["Ga", 0.1667, 0.6667, 0.1738], ["Ga", 0.3333, 1.0, 0.1738], ["Ga", 0.1667, 0.1667, 0.1738], ["Ga", 0.3333, 0.5, 0.1738], ["Ga", 0.5, 0.8333, 0.1738], ["Ga", 0.5, 0.3333, 0.1738], ["Ga", 0.6667, 0.6667, 0.1738], ["Ga", 0.8333, 1.0, 0.1738], ["Ga", 0.6667, 0.1667, 0.1738], ["Ga", 0.8333, 0.5, 0.1738], ["Ga", 0.0, 0.8333, 0.1738], ["Ga", 1.0, 0.3333, 0.1738], ["N", 0.0, 0.5, 0.1881], ["N", 0.1667, 0.8333, 0.1881], ["N", 0.0, 0.0, 0.1881], ["N", 0.1667, 0.3333, 0.1881], ["N", 0.3333, 0.6667, 0.1881], ["N", 0.3333, 0.1667, 0.1881], ["N", 0.5, 0.5, 0.1881], ["N", 0.6667, 0.8333, 0.1881], ["N", 0.5, 0.0, 0.1881], ["N", 0.6667, 0.3333, 0.1881], ["N", 0.8333, 0.6667, 0.1881], ["N", 0.8333, 0.1667, 0.1881], ["Ga", 0.0, 0.5, 0.2317], ["Ga", 0.1667, 0.8333, 0.2317], ["Ga", 0.0, 0.0, 0.2317], ["Ga", 0.1667, 0.3333, 0.2317], ["Ga", 0.3333, 0.6667, 0.2317], ["Ga", 0.3333, 0.1667, 0.2317], ["Ga", 0.5, 0.5, 0.2317], ["Ga", 0.6667, 0.8333, 0.2317], ["Ga", 0.5, 0.0, 0.2317], ["Ga", 0.6667, 0.3333, 0.2317], ["Ga", 0.8333, 0.6667, 0.2317], ["Ga", 0.8333, 0.1667, 0.2317], ["N", 0.1667, 0.6667, 0.246], ["N", 0.3333, 1.0, 0.246], ["N", 0.1667, 0.1667, 0.246], ["N", 0.3333, 0.5, 0.246], ["N", 0.5, 0.8333, 0.246], ["N", 0.5, 0.3333, 0.246], ["N", 0.6667, 0.6667, 0.246], ["N", 0.8333, 1.0, 0.246], ["N", 0.6667, 0.1667, 0.246], ["N", 0.8333, 0.5, 0.246], ["N", 0.0, 0.8333, 0.246], ["N", 1.0, 0.3333, 0.246], ["H", 0.3333, 1.0, 0.2687], ["H", 0.1667, 0.1667, 0.2687], ["H", 0.3333, 0.5, 0.2687], ["H", 0.5, 0.8333, 0.2687], ["H", 0.6667, 0.6667, 0.2687], ["H", 0.6667, 0.1667, 0.2687], ["H", 0.8333, 0.5, 0.2687], ["H", 0.0, 0.8333, 0.2687], ["H", 1.0, 0.3333, 0.2687], ["O", 0.5246, 0.0234, 0.6669], ["O", 0.7634, 0.2961, 0.7734], ["O", 0.0027, 0.0038, 0.67], ["O", 0.6602, 0.3668, 0.7188], ["O", 0.7626, 0.0394, 0.7915], ["Hf", 0.015, 0.2111, 0.6958], ["O", 0.9082, 0.6677, 0.9019], ["La", 0.2107, 0.013, 0.702], ["O", 0.5371, 0.3065, 0.8464], ["O", 0.3305, 0.3207, 0.9113], ["O", 0.3214, 0.6445, 0.6658], ["O", 0.7712, 0.7898, 0.7851], ["O", 0.1281, 0.1533, 0.7251], ["La", 0.255, 0.9835, 0.8032], ["O", 0.6655, 0.3663, 0.6641], ["O", 0.1576, 0.4638, 0.9022], ["Hf", 0.5138, 0.4425, 0.8216], ["Hf", 0.4796, 0.6528, 0.6931], ["Hf", 0.6433, 0.1489, 0.9271], ["O", 0.1153, 0.7068, 0.8551], ["O", 0.4972, 0.7395, 0.7689], ["O", 0.3547, 0.7056, 0.7185], ["N", 0.0016, 0.0265, 0.9608], ["Hf", 0.807, 0.21, 0.8115], ["O", 0.3918, 0.2272, 0.7288], ["Hf", 0.8358, 0.8344, 0.6925], ["O", 0.8888, 0.4276, 0.8297], ["O", 0.9986, 0.2935, 0.7867], ["Hf", 0.3819, 0.664, 0.8059], ["O", 0.189, 0.5277, 0.8321], ["Hf", 0.1533, 0.3129, 0.8159], ["O", 0.139, 0.0937, 0.8831], ["O", 0.8442, 0.1622, 0.665], ["N", 0.5111, 0.5217, 0.9555], ["O", 0.3122, 0.7965, 0.7939], ["O", 0.858, 0.679, 0.96], ["O", 0.5195, 0.2227, 0.9032], ["Hf", 0.5031, 0.355, 0.6913], ["O", 0.9714, 0.1917, 0.841], ["O", 0.039, 0.7668, 0.7951], ["O", 0.2987, 0.4619, 0.7867], ["La", 0.9158, 0.0176, 0.7641], ["N", 0.5219, 0.4032, 0.7781], ["Hf", 0.7301, 0.6854, 0.9289], ["La", 0.7564, 0.4372, 0.8725], ["O", 0.1204, 0.9198, 0.9203], ["O", 0.4071, 0.6841, 0.9064], ["O", 0.3159, 0.3281, 0.8418], ["O", 0.8264, 0.8685, 0.9068], ["Hf", 0.5736, 0.2669, 0.7577], ["O", 0.9973, 0.1666, 0.9125], ["O", 0.4402, 0.4819, 0.7232], ["Hf", 0.1532, 0.1167, 0.9304], ["Hf", 0.2447, 0.6376, 0.8749], ["Hf", 0.9696, 0.3917, 0.7505], ["O", 0.0153, 0.5122, 0.6648], ["O", 0.3417, 0.6573, 0.9612], ["Hf", 0.103, 0.8793, 0.8746], ["O", 0.1662, 0.359, 0.9575], ["O", 0.6642, 0.7204, 0.7206], ["O", 0.822, 0.3243, 0.9083], ["Hf", 0.0352, 0.7083, 0.9364], ["N", 0.9907, 0.5627, 0.7197], ["N", 0.8205, 0.1776, 0.9568], ["N", 0.9599, 0.8924, 0.8479], ["O", 0.1546, 0.3173, 0.6666], ["O", 0.8632, 0.2802, 0.7123], ["O", 0.3609, 0.1937, 0.6676], ["O", 0.8377, 0.6808, 0.6695], ["O", 0.0078, 0.5172, 0.9559], ["Hf", 0.1793, 0.6716, 0.6933], ["O", 0.7219, 0.9003, 0.853], ["Hf", 0.3621, 0.2018, 0.8713], ["O", 0.176, 0.1819, 0.7866], ["O", 0.6597, 0.128, 0.8439], ["Hf", 0.4136, 0.86, 0.7512], ["Hf", 0.5798, 0.9547, 0.8665], ["O", 0.8464, 0.02, 0.7146], ["Hf", 0.7676, 0.7711, 0.8289], ["N", 0.2902, 0.0122, 0.8535], ["Hf", 0.334, 0.5049, 0.9323], ["Hf", 0.8415, 0.4282, 0.6909], ["Hf", 0.0488, 0.6019, 0.8162], ["Hf", 0.2804, 0.3228, 0.749], ["O", 0.7213, 0.5751, 0.8361], ["O", 0.5763, 0.9971, 0.7286], ["O", 0.7278, 0.0436, 0.9013], ["Hf", 0.9854, 0.3417, 0.9308], ["O", 0.4979, 0.5086, 0.6666], ["O", 0.0653, 0.5681, 0.7734], ["O", 0.5148, 0.9957, 0.9594], ["O", 0.1236, 0.3693, 0.7311], ["O", 0.6355, 0.2982, 0.9583], ["O", 0.9735, 0.8541, 0.7273], ["Hf", 0.5032, 0.3463, 0.9362], ["Hf", 0.3693, 0.8229, 0.9356], ["O", 0.7898, 0.5964, 0.7554], ["O", 0.3274, 0.1829, 0.9588], ["Hf", 0.9239, 0.0358, 0.8718], ["O", 0.5385, 0.6375, 0.8221], ["N", 0.6506, 0.8329, 0.6714], ["Hf", 0.8317, 0.0066, 0.9396], ["O", 0.6295, 0.5085, 0.9059], ["O", 0.1815, 0.8219, 0.6688], ["O", 0.1955, 0.7327, 0.9083], ["O", 0.2187, 0.8305, 0.7325], ["O", 0.4152, 0.7715, 0.849], ["Hf", 0.6726, 0.0202, 0.6901], ["O", 0.2136, 0.8215, 0.9627], ["Hf", 0.9946, 0.7045, 0.7506], ["O", 0.4763, 0.9667, 0.9033], ["O", 0.6875, 0.8203, 0.9583], ["O", 0.4459, 0.0675, 0.7709], ["Hf", 0.629, 0.6235, 0.7595]]}, "structure_after_r2scan": {"lattice_angstrom": [[9.567, 5.524, 0.0], [-9.567, 5.524, 0.0], [0.0, 0.0, 44.835]], "sites_fractional": [["Ga", 0.0029, 0.501, 0.6228], ["Ga", 0.1677, 0.8309, 0.6265], ["Ga", 0.0015, 0.0021, 0.6277], ["Ga", 0.1663, 0.3334, 0.6265], ["Ga", 0.3326, 0.6653, 0.6243], ["Ga", 0.3362, 0.1698, 0.6259], ["Ga", 0.5006, 0.5023, 0.6246], ["Ga", 0.662, 0.8333, 0.6282], ["Ga", 0.5022, 0.0035, 0.6264], ["Ga", 0.6669, 0.3378, 0.6232], ["Ga", 0.8339, 0.6688, 0.6264], ["Ga", 0.8348, 0.1702, 0.6244], ["N", 0.1686, 0.6687, 0.6104], ["N", 0.3334, 0.0009, 0.6126], ["N", 0.1676, 0.1662, 0.6123], ["N", 0.3324, 0.4981, 0.6111], ["N", 0.499, 0.8347, 0.6116], ["N", 0.4991, 0.3355, 0.6106], ["N", 0.6669, 0.6697, 0.6118], ["N", 0.8328, 0.9994, 0.6127], ["N", 0.6679, 0.1706, 0.6108], ["N", 0.8361, 0.5047, 0.6108], ["N", 0.0033, 0.8363, 0.6126], ["N", 0.002, 0.3338, 0.6103], ["Ga", 0.1674, 0.6677, 0.5673], ["Ga", 0.3334, 1.0, 0.5686], ["Ga", 0.1664, 0.1663, 0.5685], ["Ga", 0.3328, 0.4993, 0.5678], ["Ga", 0.5005, 0.8339, 0.5682], ["Ga", 0.4993, 0.3336, 0.5674], ["Ga", 0.667, 0.6677, 0.5683], ["Ga", 0.8331, 0.9991, 0.5687], ["Ga", 0.6667, 0.1668, 0.5676], ["Ga", 0.8338, 0.5013, 0.5675], ["Ga", 0.0007, 0.8341, 0.5687], ["Ga", 0.0006, 0.333, 0.5674], ["N", 0.0, 0.5, 0.5536], ["N", 0.1667, 0.8333, 0.5536], ["N", 0.0, 0.0, 0.5536], ["N", 0.1667, 0.3333, 0.5536], ["N", 0.3333, 0.6667, 0.5536], ["N", 0.3333, 0.1667, 0.5536], ["N", 0.5, 0.5, 0.5536], ["N", 0.6667, 0.8333, 0.5536], ["N", 0.5, 0.0, 0.5536], ["N", 0.6667, 0.3333, 0.5536], ["N", 0.8333, 0.6667, 0.5536], ["N", 0.8333, 0.1667, 0.5536], ["Ga", 0.0, 0.5, 0.5099], ["Ga", 0.1667, 0.8333, 0.5099], ["Ga", 0.0, 0.0, 0.5099], ["Ga", 0.1667, 0.3333, 0.5099], ["Ga", 0.3333, 0.6667, 0.5099], ["Ga", 0.3333, 0.1667, 0.5099], ["Ga", 0.5, 0.5, 0.5099], ["Ga", 0.6667, 0.8333, 0.5099], ["Ga", 0.5, 0.0, 0.5099], ["Ga", 0.6667, 0.3333, 0.5099], ["Ga", 0.8333, 0.6667, 0.5099], ["Ga", 0.8333, 0.1667, 0.5099], ["N", 0.1667, 0.6667, 0.4957], ["N", 0.3333, 1.0, 0.4957], ["N", 0.1667, 0.1667, 0.4957], ["N", 0.3333, 0.5, 0.4957], ["N", 0.5, 0.8333, 0.4957], ["N", 0.5, 0.3333, 0.4957], ["N", 0.6667, 0.6667, 0.4957], ["N", 0.8333, 1.0, 0.4957], ["N", 0.6667, 0.1667, 0.4957], ["N", 0.8333, 0.5, 0.4957], ["N", 0.0, 0.8333, 0.4957], ["N", 1.0, 0.3333, 0.4957], ["Ga", 0.1667, 0.6667, 0.452], ["Ga", 0.3333, 1.0, 0.452], ["Ga", 0.1667, 0.1667, 0.452], ["Ga", 0.3333, 0.5, 0.452], ["Ga", 0.5, 0.8333, 0.452], ["Ga", 0.5, 0.3333, 0.452], ["Ga", 0.6667, 0.6667, 0.452], ["Ga", 0.8333, 1.0, 0.452], ["Ga", 0.6667, 0.1667, 0.452], ["Ga", 0.8333, 0.5, 0.452], ["Ga", 0.0, 0.8333, 0.452], ["Ga", 1.0, 0.3333, 0.452], ["N", 0.0, 0.5, 0.4377], ["N", 0.1667, 0.8333, 0.4377], ["N", 0.0, 0.0, 0.4377], ["N", 0.1667, 0.3333, 0.4377], ["N", 0.3333, 0.6667, 0.4377], ["N", 0.3333, 0.1667, 0.4377], ["N", 0.5, 0.5, 0.4377], ["N", 0.6667, 0.8333, 0.4377], ["N", 0.5, 0.0, 0.4377], ["N", 0.6667, 0.3333, 0.4377], ["N", 0.8333, 0.6667, 0.4377], ["N", 0.8333, 0.1667, 0.4377], ["Ga", 0.0, 0.5, 0.3941], ["Ga", 0.1667, 0.8333, 0.3941], ["Ga", 0.0, 0.0, 0.3941], ["Ga", 0.1667, 0.3333, 0.3941], ["Ga", 0.3333, 0.6667, 0.3941], ["Ga", 0.3333, 0.1667, 0.3941], ["Ga", 0.5, 0.5, 0.3941], ["Ga", 0.6667, 0.8333, 0.3941], ["Ga", 0.5, 0.0, 0.3941], ["Ga", 0.6667, 0.3333, 0.3941], ["Ga", 0.8333, 0.6667, 0.3941], ["Ga", 0.8333, 0.1667, 0.3941], ["N", 0.1667, 0.6667, 0.3798], ["N", 0.3333, 1.0, 0.3798], ["N", 0.1667, 0.1667, 0.3798], ["N", 0.3333, 0.5, 0.3798], ["N", 0.5, 0.8333, 0.3798], ["N", 0.5, 0.3333, 0.3798], ["N", 0.6667, 0.6667, 0.3798], ["N", 0.8333, 1.0, 0.3798], ["N", 0.6667, 0.1667, 0.3798], ["N", 0.8333, 0.5, 0.3798], ["N", 0.0, 0.8333, 0.3798], ["N", 1.0, 0.3333, 0.3798], ["H", 0.3333, 1.0, 0.3571], ["H", 0.1667, 0.1667, 0.3571], ["H", 0.3333, 0.5, 0.3571], ["H", 0.5, 0.8333, 0.3571], ["H", 0.6667, 0.6667, 0.3571], ["H", 0.6667, 0.1667, 0.3571], ["H", 0.8333, 0.5, 0.3571], ["H", 0.0, 0.8333, 0.3571], ["H", 1.0, 0.3333, 0.3571], ["Ga", 0.0002, 0.4996, 0.9983], ["Ga", 0.1742, 0.8336, 0.0018], ["Ga", 0.9994, 0.0008, 0.0009], ["Ga", 0.1641, 0.3317, 0.9995], ["Ga", 0.3305, 0.6612, 0.0021], ["Ga", 0.3308, 0.1669, 0.0002], ["Ga", 0.5001, 0.5033, 0.9982], ["Ga", 0.6646, 0.8295, 0.0011], ["Ga", 0.5025, 0.0004, 0.0008], ["Ga", 0.6631, 0.3276, 0.9993], ["Ga", 0.8354, 0.6671, 0.0013], ["Ga", 0.8297, 0.1666, 0.9989], ["N", 0.1641, 0.6618, 0.0152], ["N", 0.3368, 0.0034, 0.0144], ["N", 0.1669, 0.1686, 0.015], ["N", 0.3324, 0.4959, 0.0146], ["N", 0.4981, 0.8306, 0.0146], ["N", 0.4997, 0.335, 0.0134], ["N", 0.668, 0.6651, 0.0146], ["N", 0.8292, 0.9991, 0.0148], ["N", 0.6656, 0.1661, 0.015], ["N", 0.8318, 0.4966, 0.0129], ["N", 0.0042, 0.8331, 0.0142], ["N", 0.9984, 0.3334, 0.0134], ["Ga", 0.1657, 0.6652, 0.0583], ["Ga", 0.3342, 0.0012, 0.0581], ["Ga", 0.167, 0.1676, 0.058], ["Ga", 0.3333, 0.4987, 0.0579], ["Ga", 0.5001, 0.8333, 0.0581], ["Ga", 0.5001, 0.334, 0.0572], ["Ga", 0.6663, 0.6661, 0.058], ["Ga", 0.8326, 0.0005, 0.0578], ["Ga", 0.667, 0.1669, 0.058], ["Ga", 0.8332, 0.4989, 0.0573], ["Ga", 0.0007, 0.8337, 0.0579], ["Ga", 0.9998, 0.3334, 0.0572], ["N", 0.0, 0.5, 0.0722], ["N", 0.1667, 0.8333, 0.0722], ["N", 0.0, 0.0, 0.0722], ["N", 0.1667, 0.3333, 0.0722], ["N", 0.3333, 0.6667, 0.0722], ["N", 0.3333, 0.1667, 0.0722], ["N", 0.5, 0.5, 0.0722], ["N", 0.6667, 0.8333, 0.0722], ["N", 0.5, 0.0, 0.0722], ["N", 0.6667, 0.3333, 0.0722], ["N", 0.8333, 0.6667, 0.0722], ["N", 0.8333, 0.1667, 0.0722], ["Ga", 0.0, 0.5, 0.1159], ["Ga", 0.1667, 0.8333, 0.1159], ["Ga", 0.0, 0.0, 0.1159], ["Ga", 0.1667, 0.3333, 0.1159], ["Ga", 0.3333, 0.6667, 0.1159], ["Ga", 0.3333, 0.1667, 0.1159], ["Ga", 0.5, 0.5, 0.1159], ["Ga", 0.6667, 0.8333, 0.1159], ["Ga", 0.5, 0.0, 0.1159], ["Ga", 0.6667, 0.3333, 0.1159], ["Ga", 0.8333, 0.6667, 0.1159], ["Ga", 0.8333, 0.1667, 0.1159], ["N", 0.1667, 0.6667, 0.1301], ["N", 0.3333, 1.0, 0.1301], ["N", 0.1667, 0.1667, 0.1301], ["N", 0.3333, 0.5, 0.1301], ["N", 0.5, 0.8333, 0.1301], ["N", 0.5, 0.3333, 0.1301], ["N", 0.6667, 0.6667, 0.1301], ["N", 0.8333, 1.0, 0.1301], ["N", 0.6667, 0.1667, 0.1301], ["N", 0.8333, 0.5, 0.1301], ["N", 0.0, 0.8333, 0.1301], ["N", 1.0, 0.3333, 0.1301], ["Ga", 0.1667, 0.6667, 0.1738], ["Ga", 0.3333, 1.0, 0.1738], ["Ga", 0.1667, 0.1667, 0.1738], ["Ga", 0.3333, 0.5, 0.1738], ["Ga", 0.5, 0.8333, 0.1738], ["Ga", 0.5, 0.3333, 0.1738], ["Ga", 0.6667, 0.6667, 0.1738], ["Ga", 0.8333, 1.0, 0.1738], ["Ga", 0.6667, 0.1667, 0.1738], ["Ga", 0.8333, 0.5, 0.1738], ["Ga", 0.0, 0.8333, 0.1738], ["Ga", 1.0, 0.3333, 0.1738], ["N", 0.0, 0.5, 0.1881], ["N", 0.1667, 0.8333, 0.1881], ["N", 0.0, 0.0, 0.1881], ["N", 0.1667, 0.3333, 0.1881], ["N", 0.3333, 0.6667, 0.1881], ["N", 0.3333, 0.1667, 0.1881], ["N", 0.5, 0.5, 0.1881], ["N", 0.6667, 0.8333, 0.1881], ["N", 0.5, 0.0, 0.1881], ["N", 0.6667, 0.3333, 0.1881], ["N", 0.8333, 0.6667, 0.1881], ["N", 0.8333, 0.1667, 0.1881], ["Ga", 0.0, 0.5, 0.2317], ["Ga", 0.1667, 0.8333, 0.2317], ["Ga", 0.0, 0.0, 0.2317], ["Ga", 0.1667, 0.3333, 0.2317], ["Ga", 0.3333, 0.6667, 0.2317], ["Ga", 0.3333, 0.1667, 0.2317], ["Ga", 0.5, 0.5, 0.2317], ["Ga", 0.6667, 0.8333, 0.2317], ["Ga", 0.5, 0.0, 0.2317], ["Ga", 0.6667, 0.3333, 0.2317], ["Ga", 0.8333, 0.6667, 0.2317], ["Ga", 0.8333, 0.1667, 0.2317], ["N", 0.1667, 0.6667, 0.246], ["N", 0.3333, 1.0, 0.246], ["N", 0.1667, 0.1667, 0.246], ["N", 0.3333, 0.5, 0.246], ["N", 0.5, 0.8333, 0.246], ["N", 0.5, 0.3333, 0.246], ["N", 0.6667, 0.6667, 0.246], ["N", 0.8333, 1.0, 0.246], ["N", 0.6667, 0.1667, 0.246], ["N", 0.8333, 0.5, 0.246], ["N", 0.0, 0.8333, 0.246], ["N", 1.0, 0.3333, 0.246], ["H", 0.3333, 1.0, 0.2687], ["H", 0.1667, 0.1667, 0.2687], ["H", 0.3333, 0.5, 0.2687], ["H", 0.5, 0.8333, 0.2687], ["H", 0.6667, 0.6667, 0.2687], ["H", 0.6667, 0.1667, 0.2687], ["H", 0.8333, 0.5, 0.2687], ["H", 0.0, 0.8333, 0.2687], ["H", 1.0, 0.3333, 0.2687], ["O", 0.5284, 0.0219, 0.6665], ["O", 0.7531, 0.2779, 0.7744], ["O", 0.9994, 0.0047, 0.6702], ["O", 0.6521, 0.3271, 0.7175], ["O", 0.7608, 0.0266, 0.7922], ["Hf", 0.0169, 0.1988, 0.6974], ["O", 0.926, 0.658, 0.8975], ["La", 0.2074, 1.0, 0.7024], ["O", 0.5304, 0.2947, 0.8457], ["O", 0.3255, 0.3164, 0.9112], ["O", 0.3193, 0.6412, 0.6652], ["O", 0.7625, 0.7725, 0.7844], ["O", 0.1268, 0.1388, 0.7255], ["La", 0.2434, 0.9626, 0.8039], ["O", 0.6692, 0.3684, 0.6639], ["O", 0.151, 0.4579, 0.9023], ["Hf", 0.5055, 0.4289, 0.821], ["Hf", 0.4743, 0.6435, 0.6931], ["Hf", 0.6363, 0.1416, 0.9267], ["O", 0.1196, 0.7059, 0.8526], ["O", 0.486, 0.7231, 0.769], ["O", 0.3385, 0.6789, 0.7189], ["N", 0.9964, 0.022, 0.9606], ["Hf", 0.8021, 0.1969, 0.8123], ["O", 0.3889, 0.215, 0.7283], ["Hf", 0.8303, 0.8277, 0.6929], ["O", 0.8842, 0.4174, 0.8297], ["O", 0.9937, 0.2805, 0.7877], ["Hf", 0.374, 0.6491, 0.8065], ["O", 0.1826, 0.5144, 0.8322], ["Hf", 0.1461, 0.2995, 0.8169], ["O", 0.1319, 0.0829, 0.8829], ["O", 0.8359, 0.185, 0.6658], ["N", 0.5064, 0.5178, 0.9554], ["O", 0.2946, 0.7727, 0.7931], ["O", 0.8496, 0.6737, 0.9589], ["O", 0.5161, 0.2184, 0.9031], ["Hf", 0.503, 0.3449, 0.6918], ["O", 0.964, 0.179, 0.8416], ["O", 0.0237, 0.7495, 0.7933], ["O", 0.2939, 0.4471, 0.7876], ["La", 0.9121, 0.0026, 0.7647], ["N", 0.5085, 0.3844, 0.7772], ["Hf", 0.7069, 0.6769, 0.9317], ["La", 0.7511, 0.4288, 0.8719], ["O", 0.1095, 0.9102, 0.9206], ["O", 0.4028, 0.6766, 0.906], ["O", 0.3093, 0.3148, 0.8419], ["O", 0.8147, 0.8545, 0.908], ["Hf", 0.5651, 0.2468, 0.7577], ["O", 0.9899, 0.1573, 0.9124], ["O", 0.4389, 0.4708, 0.7234], ["Hf", 0.1474, 0.1096, 0.9302], ["Hf", 0.2392, 0.6317, 0.8743], ["Hf", 0.9638, 0.3732, 0.7512], ["O", 0.0088, 0.5018, 0.6639], ["O", 0.3355, 0.6501, 0.9609], ["Hf", 0.0945, 0.8667, 0.8747], ["O", 0.1599, 0.3525, 0.9575], ["O", 0.6569, 0.7114, 0.7201], ["O", 0.8155, 0.3137, 0.9078], ["Hf", 0.0275, 0.7009, 0.9351], ["N", 0.9745, 0.5316, 0.7185], ["N", 0.8148, 0.1722, 0.9568], ["N", 0.9517, 0.8801, 0.8478], ["O", 0.1455, 0.3123, 0.6668], ["O", 0.8552, 0.2455, 0.7165], ["O", 0.3601, 0.188, 0.6676], ["O", 0.8348, 0.6902, 0.6667], ["O", 0.0022, 0.5105, 0.9556], ["Hf", 0.1681, 0.6555, 0.693], ["O", 0.7152, 0.8884, 0.8532], ["Hf", 0.3564, 0.191, 0.8709], ["O", 0.1671, 0.1665, 0.787], ["O", 0.6511, 0.1136, 0.8437], ["Hf", 0.3973, 0.8352, 0.7508], ["Hf", 0.574, 0.9432, 0.8668], ["O", 0.843, 0.0087, 0.714], ["Hf", 0.7582, 0.7576, 0.8284], ["N", 0.2854, 0.0022, 0.8536], ["Hf", 0.3247, 0.4974, 0.9318], ["Hf", 0.8335, 0.3828, 0.6896], ["Hf", 0.043, 0.5918, 0.8153], ["Hf", 0.2801, 0.3094, 0.7502], ["O", 0.7138, 0.5616, 0.8345], ["O", 0.5595, 0.9694, 0.7277], ["O", 0.721, 0.0334, 0.9016], ["Hf", 0.9785, 0.3345, 0.9306], ["O", 0.4941, 0.5004, 0.6667], ["O", 0.0536, 0.5534, 0.7725], ["O", 0.5097, 0.9896, 0.9594], ["O", 0.1217, 0.3535, 0.7325], ["O", 0.6284, 0.2926, 0.9583], ["O", 0.9684, 0.8395, 0.7267], ["Hf", 0.4981, 0.3406, 0.9356], ["Hf", 0.3643, 0.8168, 0.9355], ["O", 0.7739, 0.5758, 0.7519], ["O", 0.3217, 0.178, 0.9586], ["Hf", 0.9156, 0.0227, 0.872], ["O", 0.5314, 0.6251, 0.8224], ["N", 0.6467, 0.8296, 0.6713], ["Hf", 0.8251, 0.0006, 0.9397], ["O", 0.6312, 0.506, 0.9068], ["O", 0.1757, 0.8117, 0.6683], ["O", 0.1948, 0.7307, 0.9075], ["O", 0.2033, 0.8053, 0.7303], ["O", 0.4096, 0.7623, 0.8486], ["Hf", 0.6705, 0.0157, 0.6912], ["O", 0.2077, 0.815, 0.962], ["Hf", 0.9797, 0.6809, 0.7491], ["O", 0.4712, 0.961, 0.9033], ["O", 0.6764, 0.8186, 0.9595], ["O", 0.4302, 0.046, 0.7692], ["Hf", 0.6181, 0.6082, 0.7585]]}, "definitions": "The barrier for holes is the channel's valence edge less the insulator's, and that for electrons is the insulator's conduction edge less the channel's. By our own rule, the glass's valence edge passes over one filled level for every 20 anions, which in oxides usually puts it 0.2 to 0.7 eV under the highest, and with nitrogen can put it further. Its conduction edge passes over up to as many empty levels that are spread over fewer than ten atoms.", "run_times": ["r²SCAN and HSE06 on the channel's crystal (4 atoms): 11 s on 16 vCPUs (Intel Xeon).", "melt, quench and vibrations of the glass with PET-MAD, 6 runs (100 atoms): 1,601 to 2,308 s each on 4 vCPUs (AMD EPYC).", "r²SCAN relaxation of the glass in the DFT code, 6 runs (100 atoms): 247 to 992 s each on 16 vCPUs (Intel Xeon).", "levels of the glass in the DFT code, once with HSE06 and twice with dielectric-dependent PBE0, 6 runs (100 atoms): 444 to 2,434 s each on 16 vCPUs (AMD EPYC, Intel Xeon).", "melt and quench of the insulator on the channel with PET-MAD, 10 runs (282 atoms): 756 to 1,665 s each on 16 vCPUs (AMD EPYC, Intel Xeon).", "r²SCAN relaxation of the stack in the DFT code, 10 runs (372 atoms): 411 to 921 s each on 16 vCPUs (AMD EPYC, Intel Xeon)."]}